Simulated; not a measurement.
{"formula": "LiTbO2", "space_group": "Pnma", "property": "effective masses", "method": {"name": "r²SCAN without spin–orbit coupling or phonons, as the bare bands' conductivity masses, averaged over each edge's carriers at 300 K", "program": "Our DFT code and BoltzTraP2 26.3.1"}, "notes": ["A carrier's mass is the harmonic mean over directions.", "The distance to the next band is the least at one k-point, among the states within 0.1 eV of the edge.", "Real 4f levels, which are left out, can lie within the gap, and then take the place of a band edge.", "Coordinates of k are in the reciprocal axes of the conventional cell.", "The remaining notes are on the crystal's structure and ground state.", "Tb is calculated as trivalent, with its 4f electrons held in the core, so their moment and levels are left out. Its PAW file is pslibrary's, regenerated with an added f projector that was set by agreement with VASP.", "The gap in r²SCAN is usually too narrow, but the 4f levels that are left out, above all Pr's and Tb's, can really lie inside a wide gap, and make the real one narrower still."], "caution": "Some of these results are doubtful; see the notes after them.", "structure": {"cell": {"a": 11.23, "b": 3.39, "c": 5.283}, "sites": [["Li", "4c", 0.0657, 0.25, 0.0961], ["Tb", "4c", 0.3596, 0.25, 0.0453], ["O", "4c", 0.0268, 0.25, 0.743], ["O", "4c", 0.2036, 0.25, 0.3029]], "relaxed_in": "r²SCAN", "starting_structure": "a calculated one from the Materials Project"}, "values": {"electron_mass_mₑ": 1.1, "electron_masses_by_direction_mₑ": {"along b": 0.57, "along c": 1.3, "along a": 3.6}, "electron_density_of_states_mass_mₑ": 1.3, "effective_density_of_conduction_states_at_300_K_per_cm3": 3.6e+19, "conduction_bottom_at": "Γ", "distance_to_the_next_conduction_band_eV": 0.0, "hole_mass_mₑ": 4.0, "hole_masses_by_direction_mₑ": {"along b": 3.0, "along a": 4.0, "along c": 5.8}, "hole_density_of_states_mass_mₑ": 12, "effective_density_of_valence_states_at_300_K_per_cm3": 9.9e+20, "valence_top_at": "near k = (0, 0, 0.14)", "distance_to_the_next_valence_band_eV": 0.0}, "ground_state": {"method": "r²SCAN", "program": "our DFT code", "energy_above_hull_meV_per_atom": 0, "magnetic_order_without_4f_moments": "none"}, "notes_on_the_results": {"notes": ["The valence band comes within 0.02 eV of its top at Γ too.", "The remaining notes are on the crystal's structure and ground state.", "Only estimates put some other structures of this formula higher, so one may still be lower. They rest on stored DFT results in VASP's r²SCAN, shifted by a fit to the scale of our DFT code's r²SCAN. Only the shift depends on structures that a learned potential relaxed."], "on_the_method": {"known_error": "We have no test on bands as narrow as its holes', whose masses depend strongly on the functional, and whose real carriers often hop as small polarons."}}, "run_times": {"this_property": ["Our DFT code, r²SCAN single point with band energies, 2 runs (16 atoms, 48 k-points): 9 s (bands at 1 k-point) and 11 s (bands at 60 k-points) on 4 vCPUs (AMD EPYC).", "Our DFT code, r²SCAN single point with band energies, 5 runs (16 atoms, 48 k-points): from 8 s (bands at 286 k-points) to 12 s (bands at 320 k-points) on 16 vCPUs (AMD EPYC), summing to 51 s.", "BoltzTraP2, band interpolation and Boltzmann transport (16 atoms, 10 bands, 664 irreducible k-points): 35 s on 4 vCPUs (AMD EPYC).", "Together these used 17 vCPU-minutes."]}}